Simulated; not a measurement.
{"formula": "ThTcAsN", "space_group": "P4/nmm", "property": "magnetic ground state among collinear orders", "method": {"name": "r²SCAN", "program": "dft", "known_error": "On metals with no moment on V to Ni or in an f shell in our tests, it told rightly whether a magnet has a net moment or is an antiferromagnet in 4 of 7, gave moments to 7 of 18 that have no magnetic order, and made weak magnets' moments several times too large. Its competing phases and elements may have used any of our builds. Put on one zero, their energies agreed within 0.13 meV per atom in nine of ten, but about one magnetic run in fifty ended in another state."}, "notes": ["The moments are spins alone, and a site's is that within a sphere whose radius is about 0.4 of its atom's shortest bond.", "The values with spin–orbit coupling rest on a further run, with no atom moved and the spins started along c. All the others leave it out.", "The polarisation is averaged over about 0.1 eV.", "r²SCAN can give a metal moments that are too large, or that the real one lacks, and can choose the wrong order."], "caution": "Some of these results are doubtful; see the notes after them.", "values": {"magnetic_order": "ferromagnetic", "kind_of_order_is_decided_in_this_method": false, "net_moment_μB_per_formula_unit": 0.8, "magnetisation_T": 0.13, "site_moments_μB": {"Tc": 0.76, "As": -0.05}, "spin_polarisation_at_fermi_level_percent": 7, "with_spin_orbit": {"sizes_of_spin_moments_μB": {"Tc": 0.78}, "net_spin_moment_μB_per_formula_unit": 0.83}, "without_it_on_the_same_k_points": {"sizes_of_spin_moments_μB": {"Tc": 0.79}, "net_spin_moment_μB_per_formula_unit": 0.83}, "list_of_orders": [{"order": "spins opposed in none of the Tc–Tc pairs at 2.86 Å and all at 8.95 Å", "energy_meV_per_magnetic_atom": -0.1}, {"order": "parallel spins", "energy_meV_per_magnetic_atom": 0}, {"order": "spins opposed in none of the Tc–Tc pairs at 2.86 Å and half at 8.95 Å", "energy_meV_per_magnetic_atom": 0.3}, {"order": "parallel spins (0.2 to 0.7 μB on Tc)", "energy_meV_per_magnetic_atom": 13.6}]}, "structure": {"origin_choice": 2, "cell": {"a": 4.05, "c": 8.948}, "sites": [["Th", "2c", 0.25, 0.25, 0.3698], ["Tc", "2a", 0.75, 0.25, 0], ["As", "2c", 0.25, 0.25, 0.835], ["N", "2b", 0.75, 0.25, 0.5]], "relaxed_in": "r²SCAN", "starting_structure": "a calculated one from the Alexandria database"}, "ground_state": {"method": "r²SCAN", "program": "dft", "energy_above_hull_meV_per_atom": 0}, "notes_on_the_results": {"notes": ["By their coarse meshes of k-points, the list's energies can be several meV off.", "The magnetic order is undecided, since the lowest states are too close to rank with confidence. One of them has opposed spins and no net moment, and the values are for another.", "No state is clearly lower than this one, of those found from 11 collinear starts. The list's distances and energies, per Tc, are from rougher runs with fewer k-points, on the structure relaxed from parallel spins. With the two compared states relaxed and with the full k-points, the best other state lies 0.2 meV per Tc lower. That is so slight that parallel spins are shown by convention. The list leaves out further states, from +18.9 up."]}}